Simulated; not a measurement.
{"formula": "HgZn3Se4", "space_group": "Pmn2_1", "property": "point defect", "of": {"defect": "Li on Zn's site", "site": ["Zn", "4b", 0.2495, 0.3357, 0.4927]}, "method": {"name": "HSE06 supercell at one k-point, with the atoms held where r²SCAN+rVV10 left them after a search in PBEsol, and corrected for its size", "program": "VASP 6.6.1, with our DFT code for the band gap and the permittivities, and pydefect 0.10.1 for the correction", "known_error": "Only two deep acceptors' levels were checked, which were 0.06 and 0.13 eV deeper than measured."}, "notes": ["Only the nearest neighbours are listed, so longer bonds may be left out.", "A shallow level's depth isn't the hybrid's own, since the model takes its mass and permittivity from the study in r²SCAN.", "The remaining notes are on the crystal's structure and ground state.", "Without spin–orbit coupling, a narrow gap in r²SCAN+rVV10 of a compound of Sb, Te, Hg or Tl can be too wide as well as too narrow."], "caution": "Some of these results are doubtful; see the notes after them.", "structure": {"cell": {"a": 8.127, "b": 7.031, "c": 6.69}, "sites": [["Hg", "2a", 0, 0.1651, 0], ["Zn", "2a", 0, 0.8261, 0.4948], ["Zn", "4b", 0.2495, 0.3357, 0.4927], ["Se", "2a", 0, 0.161, 0.3953], ["Se", "2a", 0, 0.8109, 0.86], ["Se", "4b", 0.2364, 0.6579, 0.3583]], "relaxed_in": "r²SCAN+rVV10", "starting_structure": "a calculated one from the Alexandria database"}, "values": {"host_band_gap_eV": 1.69, "stable_charges": [0, -1], "transition_levels": [{"charges": "0/-1", "above_valence_band_eV": 0.06, "below_conduction_band_eV": 1.63, "kind": "shallow acceptor"}]}, "ground_state": {"method": "r²SCAN+rVV10", "program": "our DFT code", "energy_above_hull_meV_per_atom": 15, "magnetic_order": "none"}, "notes_on_the_results": {"notes": ["Charges from +1 to −1 were calculated, in a supercell of 48 atoms whose images lie 9.7 Å apart. There, at one mean-value k-point, away from Γ, VASP relaxed ten defect structures with PBEsol, and then, with r²SCAN+rVV10, the best at each charge that the defect held. A relaxation stops, often at its first step in the second functional, once it is predicted to gain under 4 meV more in the first or 8 meV in the second, and that gain is counted. One that runs out of steps may have up to 50 meV left. The size correction (after Kumagai and Oba) uses a static permittivity of 10.9 to 11.7 by axis. Of two sites it is on the one that is lowest at a charge of −1, by 0.02 eV in PBEsol. Its other charges were started only there, and on another site its levels may differ.", "VASP then ran HSE06 on three of the defect's structures and on the perfect cell, with the atoms held. Those are the states that were stable in r²SCAN or might become so, and the hybrid hasn't tested any other charge. The valence-band top is the perfect cell's highest level, moved by r²SCAN's step from its k-point to the true top, and the gap of 1.7 eV is HSE06's by our DFT code. These values leave out spin–orbit coupling, which narrows the ground state's gap by 0.10 eV.", "As the Fermi level rises through the gap, the defect's charge goes from 0 to −1. (0/−1) is shallow: no deeper state of its hole was found, and a hydrogen-like model with a calculated band mass of 0.57 free-electron masses binds it by roughly 0.062 eV. No positive state was found to be stable in the gap (though the crossing (+1/−1) lies only 0.01 eV inside the valence band).", "Counting from the valence-band top, the study from r²SCAN+rVV10's energies, in the same gap, has (0/−1) shallow, about 0.062 eV from the valence-band top by a hydrogen-like model.", "At a charge of −1, it has 4 Se at 2.47 Å, where Zn had 4 Se at 2.45 Å.", "In HSE06 some of the charge is in a band at a charge of 0, so that state is left out.", "These further numbers aren't settled. A state at a charge of 0 isn't counted, since some of the charge is in a band. If it is counted, then by HSE06's own states, at +1, 0 and −1, (0/−1) lies 0.12 eV above the valence-band top. The energy of so spread a hole depends on the cell. At its one k-point, the perfect crystal's highest filled level lies 0.19 eV below the valence-band top, and the hole gains up to 0.11 eV by exchange with itself."]}, "run_times": {"this_property": ["Our DFT code, r²SCAN single point, 2 runs (16 atoms): 26 s (36 k-points) and 62 s (96 k-points) on 4 vCPUs (Intel Xeon).", "Our DFT code, r²SCAN single point with band energies (16 atoms, 36 k-points, bands at 72 k-points): 19 s on 16 vCPUs (AMD EPYC).", "Our DFT code, r²SCAN single point with band energies, 2 runs (16 atoms): 12 s (36 k-points, bands at 5 k-points) and 51 s (54 k-points, bands at 4 k-points) on 4 vCPUs.", "Our DFT code, HSE06 single point (16 atoms, 54 k-points): 4.9 min on 16 vCPUs (AMD EPYC).", "Our DFT code, r²SCAN DFPT Γ-point phonons, permittivity and Born charges with their ground state (16 atoms, 72 k-points, 150-point k-mesh for the density and further k-points of its own for the field's response): 16 min on 4 vCPUs (Intel Xeon 6975P-C).", "pydefect, finite-size charge corrections, 11 runs: 2 to 3 s each on 4 vCPUs (AMD EPYC), summing to 26 s.", "Its runs, timed or not, include those on the perfect crystal, and the semilocal search for the defect's structures."]}}